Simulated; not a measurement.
{"series": "Guests put into the same voids of amorphous Ta₃₆Si₁₄N₅₀, in which only the guest changes", "guest": "Sn", "host": "amorphous Ta₃₆Si₁₄N₅₀", "what": "One extra Sn atom, put in turn into each cell's roomiest void and the roomiest that lies 4.5 Å or more from that, and the lowest way that was found out of the place in which it comes to rest. That can be the site of a host atom, which it has pushed away. These are single hops, often uphill or with neighbours moving too, and not a path across the film.", "method": "Plane-wave PAW DFT in our DFT code, in neutral cells at the host's own lattice, with a Gaussian smearing of 0.1 eV and no vibrational terms. r²SCAN relaxed the atoms to about 0.025 eV/Å, and ran climbing-image elastic bands to 0.06, at the one k-point (¼, ¼, ¼) and without the program's default test that a top has only one unstable direction. Its energies are single points with a search for lower electronic states, on a shifted 2×2×2 mesh, with a smooth cutoff centred on 510 eV, and are extrapolated to no smearing. PBEsol and RPBE have the same structures, scaled to the host's volume in that functional, with no relaxation or search of their own, so a very low barrier can come out negative. They start from r²SCAN's state, or for a foreign guest from V to Ni afresh, with a moment on it.", "search": "The learned potential PET-MAD-S 1.6 let the guest fall, up to six times, to any lower state that it found within 2 Å or behind a barrier under 0.3 eV. It then pulled it in up to 16 directions until it rested in a well 2 Å or more away, and relaxed up to six of those paths. r²SCAN ran up to four of the lowest. From r²SCAN's start, another learned potential then made bands to up to 32 points around the guest, and r²SCAN ran up to three of the lowest. Where r²SCAN met a lower start, both searches proposed again from there, for up to six rounds in all. r²SCAN's lowest band from the last start that moves the guest 1.8 Å or more is given, with any that ends in a well preferred. In 1 of the voids a like guest's result pointed to a much lower path or site, so its path, or its whole structure with this guest in its place, was tried too, with more rounds from any lower start. ", "definitions": "The solution energy is the cell's with the guest, less the host's and that of an atom of the guest's element. Where the host relaxed to a lower state once the guest was taken out, that state is the reference (host_settled_by_eV). The barrier is the path's top over its start, and the top over the element is the sum of those two. Any settling of the glass along the path counts in its top and end. Where the guest's resting place includes the chief moves of a still lower state, which the same cell reached once a guest was taken out in another run, that one is the reference (host_settled_in_another_run_by_eV). An element's reference is its crystal, relaxed in each functional: white (β) Sn. A rate is (kT/h) exp(−barrier/kT), with that prefactor assumed, for a guest that is already at the start. It ignores the hop back, and so is no rate of diffusion. Neighbours lie within 0.45 Å of the sum of the two covalent radii. Charges and volumes are Bader's, and are null where the program warned of unstable basins at or beside the guest, and for Be, whose charges proved erratic. Moments are Hirshfeld's, and in a host that is otherwise no magnet a small one on the cell alone may be an artefact. atoms_near lists those within 3.6 Å of the guest, by their x, y and z from it in Å. band is at the one k-point, and gives each image's distance of the guest from its start in Å, and its energy in eV. Of the other bands, an unfinished one was usually stopped as too high, so its top is no saddle, and one to no well ends under 0.05 eV below its top. band's_warnings are the program's own codes. estimated_change_at_a_relaxed_volume_eV comes from the pressures and the bulk modulus, and isn't included in any value.", "lab_check": "This missed its check. It rests on three loose measurements of Cu's activation energy, with a mark of 25% on average. The last probably includes the energy of solution, and our mean top over the element is 58% under it. We found no value that we could use for amorphous Ta–N, Ta–Si–N, Ti–Si–N, W–N or a carbide. In 32 scored cases in metallic glasses the same barrier was on average 53% off, and too low in all. So these single hops' barriers and rates shouldn't be taken for those of long-range diffusion. No solution energy was checked.", "known_errors": "Sites differ, so in nitrides and carbides a case's mean solution energy has a standard error of about 0.24 eV (34% of its typical size), and its mean barrier one of 0.23 eV (18%). In other hosts those are 0.16 eV (26%) and 0.18 eV (16%). A missed path leaves a barrier too high, and a missed site leaves a solution energy too high and usually its barrier too low. A settling of the glass that no run exposed counts as binding, and leaves a solution energy too low. The later rounds of the search lowered the first round's top by over 0.1 eV in 161 of 791 voids. In 5% of hops the motion across the top is chiefly the host's, so the barrier of the guest's own step may differ. In 15 cases, a search twice as hard from another seed moved 90 solution energies by a mean of 0.24 eV (31% of their mean size): 22 down and 14 up by over 0.1 eV, and at worst by 2.0. It moved 88 barriers by a mean of 0.29 eV (22% of their mean size): 22 down and 24 up by over 0.1 eV, and at worst by 2.5. It moved those 15 cases' mean barriers by a mean of 0.16 eV (12% of their mean size). Going from the one k-point to the mesh moved 1309 barriers of voids and vacancies by a mean of 0.05 eV (5% of their mean size), and a 3×3×3 mesh then moved 16 voids' barriers by a mean of 0.02 eV (1% of their mean size). VASP's r²SCAN, on the same structures, differed from 23 barriers by a mean of 0.005 eV (0.5% of their mean size). The test of a top's order left 13 voids' barriers unchanged, 12 of them in metallic glasses. Three more, in trial cells of nitrides, gave no comparison, as the repeat found a lower start. No larger cell was tried.", "the_host": {"cells": "3 periodic cells with no surface, chosen from four or five for a low energy and no strong Bragg peak, though so small a cell can be partly ordered or demixed. Learned potentials quenched them from the melt (NEP89, under 1 GPa, at about 500 K/ps; PET-MAD-S 1.6 at about 200 K/ps), with springs to keep hot anions from pairing. The learned PET-MAD-S 1.6 annealed each briefly and kept whichever of 320 or more local disturbances, swaps of unlike atoms among them, lowered it, and r²SCAN relaxed it to about zero stress. Such a glass can still settle further, and a deposited film can be more porous, less pure or crystalline.", "atoms_in_a_cell": {"N": 56, "Si": 16, "Ta": 40}, "in_r²SCAN_without_spin": {"density_g_cm3": 10.23, "one_cell's_rough_bulk_modulus_GPa": 190, "states_at_the_Fermi_level_per_eV_and_atom": 0.2}}, "over_the_voids": {"solution_energy_eV": {"count": 6, "mean": {"r²SCAN": 2.01, "PBEsol": 1.41, "RPBE": 2.03}, "r²SCAN's_range": [0.71], "r²SCAN's_standard_error": 0.34, "methods'_agreement_beyond_0.05_eV": {"on_each_member's_sign": {"agree": 6, "disagree": 0}, "on_each_pair's_order": {"agree": 14, "disagree": 0, "too_close_to_tell": 1}}}, "barrier_eV": {"count": 6, "mean": {"r²SCAN": 2.42, "PBEsol": 2.25, "RPBE": 2.11}, "r²SCAN's_range": [4.92], "r²SCAN's_standard_error": 0.57, "methods'_agreement_beyond_0.05_eV": {"on_each_member's_sign": {"agree": 6, "disagree": 0}, "on_each_pair's_order": {"agree": 15, "disagree": 0}}}, "top_over_the_element_eV": {"count": 6, "mean": {"r²SCAN": 4.43, "PBEsol": 3.66, "RPBE": 4.14}, "r²SCAN's_range": [5.73], "r²SCAN's_standard_error": 0.51, "methods'_agreement_beyond_0.05_eV": {"on_each_member's_sign": {"agree": 6, "disagree": 0}, "on_each_pair's_order": {"agree": 13, "disagree": 2}}}}, "voids": [{"cell": 1, "doubts": ["Some of these results are doubtful; see the notes after them."], "solution_energy_eV": {"r²SCAN": 1.78, "PBEsol": 1.26, "RPBE": 1.84}, "end_over_start_eV": {"PBEsol": 0.45, "RPBE": 0.72}, "log10_of_the_hop's_rate_per_s": {"100 °C": {"r²SCAN": 1.2, "PBEsol": 6.1, "RPBE": 2.2, "spread": 4.9}, "400 °C": {"r²SCAN": 6.7, "PBEsol": 9.4, "RPBE": 7.2, "spread": 2.7}}, "host_settled_by_eV": {"r²SCAN": 0.28}, "in_r²SCAN": {"start's_distance_from_the_void_Å": 0.3, "at_the_start": {"neighbours": {"N": {"count": 2, "shortest_Å": 2.28, "mean_Å": 2.36}, "Ta": {"count": 5, "shortest_Å": 2.88, "mean_Å": 3.07}}, "charge_e": 0.39, "volume_Å³": 21.5, "moment_μB": 0.0}, "host_atoms_displaced_over_1_Å_at_the_start": {"N": 1, "Si": 1, "Ta": 2}, "rise_in_the_cell's_pressure_on_insertion_GPa": 1.66, "estimated_change_at_a_relaxed_volume_eV": {"solution_energy": -0.1, "barrier": 0.1}, "at_the_top": {"neighbours": {"N": {"count": 3, "shortest_Å": 2.23, "mean_Å": 2.38}, "Ta": {"count": 7, "shortest_Å": 2.78, "mean_Å": 3.02}}, "charge_e": 0.64, "volume_Å³": 18.5, "moment_μB": 0.0}, "moving_most_across_the_top": "N, 2.2 Å from the guest", "at_the_end": {"neighbours": {"N": {"count": 3, "shortest_Å": 2.2, "mean_Å": 2.35}, "Ta": {"count": 7, "shortest_Å": 2.8, "mean_Å": 3.04}}, "charge_e": 0.7, "volume_Å³": 18.5, "moment_μB": 0.0}, "jump_Å": 2.63, "neighbours_left_behind": 4, "other_atoms_that_moved_over_1_Å": ["Ta 1.2"], "band": [[0.0, 0.0], [0.8, 0.5], [1.7, 0.21], [1.8, 0.01], [0.19], [2.1, 0.77], [2.6, 0.8], [2.8, 0.87], [2.6, 0.81]], "other_bands'_tops_eV": ["3.39", "1.25 (to no well)", "4.08 (unfinished)"], "proposed_paths_that_gave_no_band": 1, "moved_with_spin": false, "rise_in_the_cell's_pressure_from_start_to_top_GPa": -1.61}, "notes_on_the_results": {"doubts": ["The motion across the top is chiefly that of other atoms, so the barrier of the hopping atom's own step may differ."]}}, {"cell": 1, "doubts": ["Some of these results are doubtful; see the notes after them."], "solution_energy_eV": {"r²SCAN": 2.1, "PBEsol": 1.7, "RPBE": 2.18}, "barrier_eV": {"r²SCAN": 1.51, "PBEsol": 1.53, "RPBE": 1.15}, "top_over_the_element_eV": {"r²SCAN": 3.61, "PBEsol": 3.23, "RPBE": 3.32}, "end_over_start_eV": {"r²SCAN": 0.72, "PBEsol": 0.77, "RPBE": 0.47}, "log10_of_the_hop's_rate_per_s": {"100 °C": {"r²SCAN": -7.5, "PBEsol": -7.8, "RPBE": -2.6, "spread": 5.2}, "400 °C": {"PBEsol": 1.7, "RPBE": 4.6}}, "host_settled_by_eV": {"r²SCAN": 0.67}, "in_r²SCAN": {"start's_distance_from_the_void_Å": 0.8, "at_the_start": {"neighbours": {"N": {"count": 1, "shortest_Å": 2.1, "mean_Å": 2.1}, "Si": {"count": 1, "shortest_Å": 2.7, "mean_Å": 2.7}, "Ta": {"count": 6, "shortest_Å": 2.81, "mean_Å": 3.02}}, "charge_e": 0.48, "volume_Å³": 18.4, "moment_μB": 0.0}, "host_atoms_displaced_over_1_Å_at_the_start": {"N": 1}, "rise_in_the_cell's_pressure_on_insertion_GPa": 2.08, "estimated_change_at_a_relaxed_volume_eV": {"solution_energy": 0.03, "barrier": -0.22}, "at_the_top": {"neighbours": {"N": {"count": 3, "shortest_Å": 2.16, "mean_Å": 2.24}, "Ta": {"count": 4, "shortest_Å": 2.74, "mean_Å": 3.13}}, "charge_e": 1.15, "volume_Å³": 19.3, "moment_μB": 0.0, "atoms_near": "N -0.55 -1.94 -0.77; N 0.18 -1.10 1.94; N -1.01 1.86 0.95; N -0.69 1.63 -2.09; Ta -0.08 2.68 -0.55; Ta 2.03 -1.66 1.14; N 2.70 0.30 0.99; Si -2.26 -1.91 -0.83; N 2.70 -1.59 -0.86; N -2.95 -0.46 -1.52; Si 0.20 -0.10 3.35; Si -2.05 0.70 -2.57; Ta -0.41 -3.19 1.10; Si 3.37 0.00 -0.60; Ta 1.18 -3.01 -1.37; N -2.48 -2.36 0.84; Ta -2.54 1.45 2.01"}, "moving_most_across_the_top": "N, 2.3 Å from the guest", "at_the_end": {"neighbours": {"N": {"count": 2, "shortest_Å": 2.2, "mean_Å": 2.23}, "Si": {"count": 1, "shortest_Å": 2.85, "mean_Å": 2.85}, "Ta": {"count": 4, "shortest_Å": 2.79, "mean_Å": 3.01}}, "charge_e": 0.64, "volume_Å³": 21.8, "moment_μB": 0.0}, "jump_Å": 3.06, "neighbours_left_behind": 6, "other_atoms_that_moved_over_1_Å": ["Ta 1.8", "N 1.6"], "band": [[0.0, 0.0], [0.2, 0.64], [0.4, 1.51], [0.3, 0.84], [0.8, 0.82], [1.1, 0.64], [1.6, 0.55], [2.1, 1.06], [2.4, 1.55], [2.8, 1.0], [3.1, 0.71]], "other_bands'_tops_eV": ["1.85", "2.35 (unfinished)", "2.58 (unfinished)", "2.81 (unfinished)", "2.87 (unfinished)"], "moved_with_spin": false, "rise_in_the_cell's_pressure_from_start_to_top_GPa": 2.5}, "notes_on_the_results": {"doubts": ["The host settled by 0.7 eV around this guest, so its cell is no longer quite the one that other guests met."]}}, {"cell": 2, "barrier_eV": {"PBEsol": 1.92, "RPBE": 1.84}, "end_over_start_eV": {"PBEsol": 1.5, "RPBE": 1.28}, "log10_of_the_hop's_rate_per_s": {"100 °C": {"r²SCAN": -15.8, "PBEsol": -13.1, "RPBE": -12.0, "spread": 3.8}, "400 °C": {"r²SCAN": -2.7, "PBEsol": -1.3, "RPBE": -0.7, "spread": 2.0}}, "in_r²SCAN": {"start's_distance_from_the_void_Å": 0.6, "at_the_start": {"neighbours": {"N": {"count": 4, "shortest_Å": 2.15, "mean_Å": 2.28}, "Ta": {"count": 7, "shortest_Å": 2.97, "mean_Å": 3.24}}, "charge_e": 1.26, "volume_Å³": 16.7, "moment_μB": 0.0}, "host_atoms_displaced_over_1_Å_at_the_start": {"N": 2, "Si": 1}, "rise_in_the_cell's_pressure_on_insertion_GPa": 1.0, "estimated_change_at_a_relaxed_volume_eV": {"solution_energy": -0.03, "barrier": -0.01}, "at_the_top": {"neighbours": {"N": {"count": 3, "shortest_Å": 2.2, "mean_Å": 2.35}, "Si": {"count": 1, "shortest_Å": 2.66, "mean_Å": 2.66}, "Ta": {"count": 6, "shortest_Å": 2.98, "mean_Å": 3.22}}, "charge_e": null, "moment_μB": 0.0, "atoms_near": "N 0.76 0.17 2.06; N -1.80 -0.74 1.27; N -0.97 -1.50 -1.78; Si 1.74 -0.53 -1.94; N 1.57 2.21 -0.15; Ta 0.74 1.94 -2.14; Ta -2.56 -1.58 -0.40; Ta -0.59 -1.39 2.78; Si -1.72 -0.32 -2.77; Si 3.25 0.21 -0.43; N -2.91 0.18 -1.52; Ta 2.33 -2.41 0.32; N -1.09 1.27 -2.94; Ta -2.27 2.18 -1.26; Ta 2.37 1.71 1.74"}, "moving_most_across_the_top": "Si, 2.7 Å from the guest", "at_the_end": {"neighbours": {"N": {"count": 2, "shortest_Å": 2.24, "mean_Å": 2.36}, "Si": {"count": 2, "shortest_Å": 2.83, "mean_Å": 2.87}, "Ta": {"count": 4, "shortest_Å": 3.02, "mean_Å": 3.11}}, "charge_e": 0.62, "volume_Å³": 20.8, "moment_μB": 0.0}, "jump_Å": 2.1, "neighbours_left_behind": 7, "other_atoms_that_moved_over_1_Å": ["Si 2.0"], "band": [[0.0, 0.0], [0.0, -0.01], [0.0, 0.11], [0.5, 0.41], [0.8, 0.92], [1.1, 1.61], [1.5], [1.8, 1.61], [2.1, 1.44]], "moved_with_spin": false, "rise_in_the_cell's_pressure_from_start_to_top_GPa": 0.18}}, {"cell": 2, "doubts": ["Some of these results are doubtful; see the notes after them."], "solution_energy_eV": {"r²SCAN": 2.87, "PBEsol": 2.19, "RPBE": 2.85}, "barrier_eV": {"r²SCAN": 2.85, "RPBE": 2.34}, "top_over_the_element_eV": {"r²SCAN": 5.73, "PBEsol": 4.83, "RPBE": 5.19}, "end_over_start_eV": {"r²SCAN": 1.14, "PBEsol": 1.34, "RPBE": 0.93}, "log10_of_the_hop's_rate_per_s": {"100 °C": {"r²SCAN": -25.7, "PBEsol": -22.8, "RPBE": -18.7, "spread": 7.0}, "400 °C": {"r²SCAN": -8.2, "PBEsol": -6.6, "RPBE": -4.4, "spread": 3.8}}, "host_settled_by_eV": {"r²SCAN": 1.19}, "in_r²SCAN": {"start's_distance_from_the_void_Å": 0.3, "at_the_start": {"neighbours": {"N": {"count": 3, "shortest_Å": 2.33, "mean_Å": 2.33}, "Si": {"count": 1, "shortest_Å": 2.92, "mean_Å": 2.92}, "Ta": {"count": 7, "shortest_Å": 2.85, "mean_Å": 3.13}}, "charge_e": 0.85, "volume_Å³": 16.6, "moment_μB": 0.0}, "host_atoms_displaced_over_1_Å_at_the_start": {"N": 2}, "rise_in_the_cell's_pressure_on_insertion_GPa": 1.74, "estimated_change_at_a_relaxed_volume_eV": {"solution_energy": -0.03, "barrier": -0.06}, "at_the_top": {"neighbours": {"N": {"count": 3, "shortest_Å": 2.14, "mean_Å": 2.35}, "Si": {"count": 1, "shortest_Å": 2.91, "mean_Å": 2.91}, "Ta": {"count": 5, "shortest_Å": 2.87, "mean_Å": 3.18}}, "charge_e": null, "moment_μB": 0.0}, "moving_most_across_the_top": "Ta, 3.5 Å from the guest", "at_the_end": {"neighbours": {"N": {"count": 4, "shortest_Å": 2.14, "mean_Å": 2.2}, "Si": {"count": 1, "shortest_Å": 2.81, "mean_Å": 2.81}, "Ta": {"count": 5, "shortest_Å": 2.9, "mean_Å": 3.27}}, "charge_e": 1.51, "volume_Å³": 15.0, "moment_μB": 0.0}, "jump_Å": 2.45, "neighbours_left_behind": 8, "other_atoms_that_moved_over_1_Å": ["Ta 2.8"], "band": [[0.0, 0.0], [0.1, 0.28], [0.3, 0.18], [0.4, 0.92], [0.4, 2.26], [0.5, 2.83], [0.7, 2.33], [1.4, 2.07], [2.2, 1.48], [2.5, 1.31], [2.5, 1.22]], "other_bands'_tops_eV": ["3.23", "3.25", "3.26", "3.67 (unfinished)", "4.21 (unfinished)", "5.24 (unfinished)"], "proposed_paths_that_gave_no_band": 1, "moved_with_spin": false, "rise_in_the_cell's_pressure_from_start_to_top_GPa": 0.89}, "notes_on_the_results": {"doubts": ["The host settled by 1.2 eV around this guest, so its cell is no longer quite the one that other guests met."]}}, {"cell": 3, "solution_energy_eV": {"r²SCAN": 0.71, "PBEsol": 0.26, "RPBE": 0.73}, "barrier_eV": {"r²SCAN": 4.92, "PBEsol": 4.65, "RPBE": 4.44}, "top_over_the_element_eV": {"r²SCAN": 5.63, "PBEsol": 4.91, "RPBE": 5.17}, "end_over_start_eV": {"r²SCAN": 4.71, "PBEsol": 4.19, "RPBE": 4.16}, "log10_of_the_hop's_rate_per_s": {"100 °C": {"r²SCAN": -53.6, "PBEsol": -49.9, "RPBE": -47.1, "spread": 6.5}, "400 °C": {"r²SCAN": -23.7, "PBEsol": -21.6, "RPBE": -20.1, "spread": 3.6}}, "host_settled_in_another_run_by_eV": {"r²SCAN": 0.31}, "in_r²SCAN": {"start's_distance_from_the_void_Å": 1.0, "at_the_start": {"neighbours": {"Si": {"count": 1, "shortest_Å": 2.77, "mean_Å": 2.77}, "Ta": {"count": 6, "shortest_Å": 2.85, "mean_Å": 3.0}}, "charge_e": -0.37, "volume_Å³": 23.9, "moment_μB": 0.0, "atoms_near": "N -1.48 -0.32 -2.26; Si -1.85 -1.46 1.47; Ta 1.35 -0.21 2.50; Ta -0.49 2.22 1.72; Ta 2.22 -1.89 -0.52; Ta -1.84 1.69 -1.61; Ta 0.21 -1.32 -2.72; N -0.56 -1.34 2.71; N 2.07 -0.85 -2.28; Ta 2.20 2.40 0.56; N 2.09 2.09 -1.56; Si 3.39 0.10 0.53; N 0.93 -3.28 0.56; N -2.00 2.87 0.15"}, "host_atoms_displaced_over_1_Å_at_the_start": {"N": 2, "Ta": 1}, "rise_in_the_cell's_pressure_on_insertion_GPa": 1.89, "estimated_change_at_a_relaxed_volume_eV": {"solution_energy": -0.02, "barrier": -0.32}, "at_the_top": {"neighbours": {"N": {"count": 2, "shortest_Å": 2.09, "mean_Å": 2.12}, "Ta": {"count": 9, "shortest_Å": 2.73, "mean_Å": 3.27}}, "charge_e": 0.7, "volume_Å³": 20.9, "moment_μB": 0.0}, "moving_most_across_the_top": "N, 2.2 Å from the guest", "at_the_end": {"neighbours": {"N": {"count": 1, "shortest_Å": 2.12, "mean_Å": 2.12}, "Ta": {"count": 7, "shortest_Å": 2.79, "mean_Å": 3.12}}, "charge_e": 0.25, "volume_Å³": 22.4, "moment_μB": 0.0}, "jump_Å": 3.14, "neighbours_left_behind": 5, "other_atoms_that_moved_over_1_Å": ["N 1.7", "Ta 1.2", "N 1.1"], "band": [[0.0, 0.0], [0.1, 0.28], [0.3, 0.95], [0.6, 2.13], [0.9, 2.83], [1.6, 3.94], [2.1, 4.46], [2.7, 4.77], [3.0, 4.84], [3.1, 4.71], [3.1, 4.61]], "proposed_paths_that_gave_no_band": 2, "moved_with_spin": false, "rise_in_the_cell's_pressure_from_start_to_top_GPa": 2.79}}, {"cell": 3, "solution_energy_eV": {"r²SCAN": 1.63, "PBEsol": 0.88, "RPBE": 1.54}, "barrier_eV": {"r²SCAN": 2.22, "PBEsol": 2.28, "RPBE": 2.07}, "top_over_the_element_eV": {"r²SCAN": 3.85, "PBEsol": 3.16, "RPBE": 3.61}, "end_over_start_eV": {"r²SCAN": 1.87, "PBEsol": 1.97, "RPBE": 1.76}, "log10_of_the_hop's_rate_per_s": {"100 °C": {"r²SCAN": -17.2, "PBEsol": -17.9, "RPBE": -15.1, "spread": 2.8}, "400 °C": {"r²SCAN": -3.5, "PBEsol": -3.9, "RPBE": -2.4, "spread": 1.5}}, "host_settled_in_another_run_by_eV": {"r²SCAN": 0.33}, "in_r²SCAN": {"start's_distance_from_the_void_Å": 1.2, "at_the_start": {"neighbours": {"N": {"count": 2, "shortest_Å": 2.19, "mean_Å": 2.2}, "Si": {"count": 1, "shortest_Å": 2.65, "mean_Å": 2.65}, "Ta": {"count": 4, "shortest_Å": 2.8, "mean_Å": 3.03}}, "charge_e": 0.74, "volume_Å³": 18.9, "moment_μB": 0.0}, "host_atoms_displaced_over_1_Å_at_the_start": {"N": 6}, "rise_in_the_cell's_pressure_on_insertion_GPa": 2.17, "estimated_change_at_a_relaxed_volume_eV": {"solution_energy": -0.09, "barrier": -0.33}, "at_the_top": {"neighbours": {"N": {"count": 1, "shortest_Å": 1.95, "mean_Å": 1.95}, "Si": {"count": 2, "shortest_Å": 2.83, "mean_Å": 2.83}, "Ta": {"count": 4, "shortest_Å": 2.62, "mean_Å": 2.79}}, "charge_e": 0.43, "volume_Å³": 19.8, "moment_μB": 0.0, "atoms_near": "N -0.46 -1.90 -0.11; N 0.99 -1.24 2.06; Ta 0.50 2.55 -0.32; Ta -1.09 0.98 -2.30; Si 1.67 0.98 -2.06; Ta 2.22 0.50 1.68; N -2.54 -0.06 -1.23; Si 0.59 -2.58 1.02; Ta -0.74 -0.08 2.88; N -2.68 -0.18 1.74; N -1.57 2.74 -0.99; N 1.90 2.45 1.23; Si -3.46 0.23 0.18; Si -1.48 -3.12 -0.56"}, "moving_most_across_the_top": "the guest", "at_the_end": {"neighbours": {"N": {"count": 2, "shortest_Å": 2.02, "mean_Å": 2.19}, "Si": {"count": 1, "shortest_Å": 2.88, "mean_Å": 2.88}, "Ta": {"count": 4, "shortest_Å": 2.71, "mean_Å": 2.88}}, "charge_e": 0.74, "volume_Å³": 17.4, "moment_μB": 0.0}, "jump_Å": 3.71, "neighbours_left_behind": 7, "other_atoms_that_moved_over_1_Å": ["N 1.7", "Ta 1.3"], "band": [[0.0, 0.0], [0.1, 0.23], [0.1, 1.31], [0.2, 0.22], [0.1, 0.51], [0.1, 0.6], [0.7, 0.72], [1.2, 1.01], [2.0, 1.54], [3.0, 2.19], [3.7, 1.86]], "moved_with_spin": false, "rise_in_the_cell's_pressure_from_start_to_top_GPa": 2.31}}], "run_times": ["a search for paths on the learned potential PET-MAD-S 1.6 (113 atoms): 4,733 s on 16 vCPUs (AMD EPYC).", "r²SCAN relaxations and elastic bands in our DFT code, for a guest in a void, 8 runs (113 atoms): 382 to 6,882 s each on 16 vCPUs (AMD EPYC 9755, Intel Xeon, Intel Xeon 6975P-C).", "searches for saddles and their ends with a learned potential, and not DFT, 8 runs (113 atoms): 12 to 194 s each on one shared H100.", "a search for paths on the learned potential PET-MAD-S 1.6, 3 runs (113 atoms): 1,905 to 2,161 s each on 4 vCPUs (AMD EPYC).", "r²SCAN relaxations and elastic bands in our DFT code, for a guest in a void, 8 runs (113 atoms): 16 to 202 s each on one H100.", "searches for lower electronic states, and single points in r²SCAN, PBEsol and RPBE, in our DFT code, 7 runs (112 to 113 atoms): 37 to 113 s each on one H100.", "searches for lower electronic states, and single points in r²SCAN, PBEsol and RPBE, in our DFT code, 3 runs (113 atoms): 4,241 to 6,040 s each on 16 vCPUs (AMD EPYC, Intel Xeon).", "r²SCAN relaxation of an element's crystal in our DFT code (2 atoms): 33 s on 8 vCPUs (AMD EPYC).", "PBEsol relaxation of an element's crystal in our DFT code (2 atoms): 26 s on 8 vCPUs (AMD EPYC).", "RPBE relaxation of an element's crystal in our DFT code (2 atoms): 28 s on 8 vCPUs (AMD EPYC).", "searches for lower electronic states, and single points in r²SCAN, PBEsol and RPBE, in our DFT code, 2 runs (112 atoms): 42 to 57 s each on one H200."]}